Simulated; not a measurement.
{"formula": "Cu4Au4Ga", "space_group": "I4/mmm", "property": "orbital make-up of the electronic states", "method": {"name": "r²SCAN, with Löwdin's projections of the states", "program": "our DFT code", "known_error": "In our tests on 61 crystals, our DFT code and VASP agreed within 0.05 eV on a centre and 1 point on a share nine times in ten, but another choice of orbitals often changes a share by 10 to 60% of itself, and typically moves a centre by 0.1 eV, or by 0.3 for an early metal's d and 0.7 for a metal's p."}, "notes": ["Our DFT code projects the states on free atoms' orbitals, made orthogonal by Löwdin's method, and our own script averages over energy, so counts and shares are approximate.", "A shell's centre is the mean energy of the middle 80% of its filled states, over all its element's atoms, and its marks are the means around their 10% and 90% points. Its count includes its share of the bonds, so a formally empty shell has one too.", "Energies are from the Fermi level, and states are counted down to −12 eV, or −17 for Ga 4s and Ga 4p. A shell may have gaps between its marks, so its centre is a mean and needn't be a level. Weight in a distant band can pull a mark far out, and the centre too.", "Densities of states are of both spins, and are converged to about 5%, except beside narrow peaks and in dips. Those at the Fermi level are averaged over about 0.1 eV, so beside a steep edge they take in its tail.", "These states are calculated without spin–orbit coupling, which would split Au 5d."], "caution": "Some of these results are doubtful; see the notes after them.", "structure": {"cell": {"a": 8.681, "c": 3.518}, "sites": [["Cu", "8i", 0.3509, 0, 0], ["Au", "8h", 0.3354, 0.3354, 0], ["Ga", "2a", 0, 0, 0]], "relaxed_in": "r²SCAN", "starting_structure": "a calculated one from the Alexandria database"}, "values": {"filled_shells": {"Cu 3d": {"electrons_per_atom": 9.8, "centre_eV": -2.61, "lower_mark_eV": -4.1, "upper_mark_eV": -1.7}, "Au 5d": {"electrons_per_atom": 9.7, "centre_eV": -4.98, "lower_mark_eV": -6.7, "upper_mark_eV": -2.7}, "Ga 4s": {"electrons_per_atom": 1.4, "centre_eV": -7.07, "lower_mark_eV": -10.3, "upper_mark_eV": -0.9}, "Ga 4p": {"electrons_per_atom": 2.5, "centre_eV": -4.62, "lower_mark_eV": -8.1, "upper_mark_eV": -0.6}}, "states_at_the_fermi_level_per_eV_per_atom": 0.3, "mean_states_per_eV_per_atom_in_ranges_from_the_fermi_level": {"−1.5 to 0 eV": 0.35, "−0.3 to 0 eV": 0.31, "0 to 0.3 eV": 0.28, "0 to 1.5 eV": 0.25}, "shares_at_the_fermi_level_percent": {"Cu 3d": 17, "Ga 4p": 16, "Au 5d": 13, "Ga 4s": 6, "the rest": 49}, "states_at_the_fermi_level_per_eV_per_atom_of_its_element": {"Cu 3d": 0.11, "Au 5d": 0.089, "Ga 4s": 0.15, "Ga 4p": 0.43}}, "ground_state": {"method": "r²SCAN", "program": "our DFT code", "energy_above_hull_meV_per_atom": 59, "magnetic_order": "none"}, "notes_on_the_results": {"notes": ["Within 1.5 eV of the Fermi level the density of states, per eV and atom and averaged over about 0.1 eV, is highest (0.67) at the lower end of that range. Within 1.5 eV of the Fermi level it is lowest (0.21) at the upper end of that range.", "The rest of the states lies in shells that aren't named, such as most elements' outer s, or in no orbital, as between the atoms. At the Fermi level it is so large that the named shells are a poor description. Most metals' empty p shells aren't projected on, so their neighbours' counts and shares take in part of that weight."]}, "run_times": {"this_property": ["Our DFT code, r²SCAN single point with density of states (9 atoms, 11×11×11 k-mesh, 20×20×20 k-mesh for the density of states): 37 s on 16 vCPUs (AMD EPYC)."]}}